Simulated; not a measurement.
{"series": "On InF₃(01-12), AlCl(CH₃)₂ hands one CH₃ after another to one In atom", "what_changes": "the number that the atom has already", "about": "These values are gathered from the members' own records, and the series may have further members that aren't given here. A pair of members is compared in the methods that have both. The methods disagree on it if two put it in opposite orders, each by more than any stated margin, and it's otherwise too close to tell if one is within that margin. Signs are counted likewise. A percentage is null where the mean size is within the margin. Agreement between methods doesn't show that they're right.", "quantities": [{"quantity": "the adsorption energy, in eV", "methods_and_checks": ["A model of a step in thermal atomic layer etching. Materials and reagents are varied systematically, so this pair needn't be a known or workable etch. A star marks what is bound to the surface. Each gas is the one written molecule, though some would condense or form dimers, as those of Al and Ga do strongly. Plane-wave PAW DFT on slabs in the DFT code, with no zero-point terms. A learned potential proposed the structures, r²SCAN+rVV10 converged them, and any other method is a single point on those. This sort missed our check against the temperatures at which chlorosilanes begin to exchange Cl for F on fluoride powders, which tests only an order. Over 14 cases, the path's highest point over the free reagent in r²SCAN+rVV10 put 16 of 22 like pairs (73%) in the measured order, where the mark was 75% and chance gives 50%. No other reagent or sort of surface was tested. Si(CH₃)₄, which doesn't react, lay above SiCl₄ on 5 of the 5 fluorides that have both values, where the mark was 5 of 6. No single step's measured barrier was found. RPBE has no dispersion term, so can put a state that dispersion binds, as it does a large adsorbed molecule, far too high. The methods' agreement is therefore also counted without it. A search with twice the effort and another seed led DFT to a highest saddle or a product over 0.1 eV lower in 8 of 28 repeated cases (by up to 1.19 eV), and to another sort of outcome in 3. On bare oxides alone, it found a lower one in 4 of 7. "], "members": [{"member": "0", "note": "F* + AlCl(CH₃)₂ → CH₃* + AlFCl(CH₃). The gas is bound as an adduct, by its Al to the surface's F.", "r²SCAN+rVV10": -2.19, "HSE06-D3(BJ)": -2.17, "rev-vdW-DF2": -1.95, "RPBE": -1.2, "ωB97M-V": -2.13}, {"member": "1", "note": "F* + AlCl(CH₃)₂ → CH₃* + AlFCl(CH₃). The gas is bound as an adduct, by its Al to the surface's F. Its own record lists a doubt.", "r²SCAN+rVV10": -2.45, "HSE06-D3(BJ)": -2.38, "rev-vdW-DF2": -2.14, "RPBE": -1.2, "ωB97M-V": -2.36}, {"member": "2", "note": "F* + AlCl(CH₃)₂ → CH₃* + AlFCl(CH₃). The gas is bound as an adduct, by its Al to the surface's F. The forms with several ligands are from one search alone. Its starting surface may be metastable. Its own record lists a doubt.", "r²SCAN+rVV10": -2.64, "HSE06-D3(BJ)": -2.6, "rev-vdW-DF2": -2.32, "RPBE": -1.4, "ωB97M-V": -2.58}], "agreement": {"margin": 0.03, "all methods but RPBE": {"on_each_member's_sign": {"agree": 3, "disagree": 0}, "on_each_pair's_order": {"agree": 3, "disagree": 0}}, "all methods": {"on_each_member's_sign": {"agree": 3, "disagree": 0}, "on_each_pair's_order": {"agree": 2, "disagree": 0, "too_close_to_tell": 1}}, "HSE06-D3(BJ) against r²SCAN+rVV10": {"on_each_member's_sign": {"agree": 3, "disagree": 0}, "on_each_pair's_order": {"agree": 3, "disagree": 0}, "mean_difference": 0.0433, "mean_absolute_difference_as_percent_of_the_mean_size": 1.8, "mean_absolute_difference_in_changes_between_members_as_percent_of_their_mean_size": 11.1}, "rev-vdW-DF2 against r²SCAN+rVV10": {"on_each_member's_sign": {"agree": 3, "disagree": 0}, "on_each_pair's_order": {"agree": 3, "disagree": 0}, "mean_difference": 0.29, "mean_absolute_difference_as_percent_of_the_mean_size": 12.0, "mean_absolute_difference_in_changes_between_members_as_percent_of_their_mean_size": 17.8}, "ωB97M-V against r²SCAN+rVV10": {"on_each_member's_sign": {"agree": 3, "disagree": 0}, "on_each_pair's_order": {"agree": 3, "disagree": 0}, "mean_difference": 0.07, "mean_absolute_difference_as_percent_of_the_mean_size": 2.9, "mean_absolute_difference_in_changes_between_members_as_percent_of_their_mean_size": 6.7}, "RPBE against r²SCAN+rVV10": {"on_each_member's_sign": {"agree": 3, "disagree": 0}, "on_each_pair's_order": {"agree": 2, "disagree": 0, "too_close_to_tell": 1}, "mean_difference": 1.16, "mean_absolute_difference_as_percent_of_the_mean_size": 47.8, "mean_absolute_difference_in_changes_between_members_as_percent_of_their_mean_size": 57.8}}}, {"quantity": "the reaction energy, in eV", "methods_and_checks": ["A model of a step in thermal atomic layer etching. Materials and reagents are varied systematically, so this pair needn't be a known or workable etch. A star marks what is bound to the surface. Each gas is the one written molecule, though some would condense or form dimers, as those of Al and Ga do strongly. Plane-wave PAW DFT on slabs in the DFT code, with no zero-point terms. A learned potential proposed the structures, r²SCAN+rVV10 converged them, and any other method is a single point on those. This sort missed our check against the temperatures at which chlorosilanes begin to exchange Cl for F on fluoride powders, which tests only an order. Over 14 cases, the path's highest point over the free reagent in r²SCAN+rVV10 put 16 of 22 like pairs (73%) in the measured order, where the mark was 75% and chance gives 50%. No other reagent or sort of surface was tested. Si(CH₃)₄, which doesn't react, lay above SiCl₄ on 5 of the 5 fluorides that have both values, where the mark was 5 of 6. No single step's measured barrier was found. RPBE has no dispersion term, so can put a state that dispersion binds, as it does a large adsorbed molecule, far too high. The methods' agreement is therefore also counted without it. A search with twice the effort and another seed led DFT to a highest saddle or a product over 0.1 eV lower in 8 of 28 repeated cases (by up to 1.19 eV), and to another sort of outcome in 3. On bare oxides alone, it found a lower one in 4 of 7. "], "members": [{"member": "0", "note": "F* + AlCl(CH₃)₂ → CH₃* + AlFCl(CH₃).", "r²SCAN+rVV10": -0.32, "HSE06-D3(BJ)": -0.41, "rev-vdW-DF2": -0.58, "RPBE": -0.48, "ωB97M-V": -0.35}, {"member": "1", "note": "F* + AlCl(CH₃)₂ → CH₃* + AlFCl(CH₃). Other bonds changed too, so its value isn't this step's."}, {"member": "2", "note": "F* + AlCl(CH₃)₂ → CH₃* + AlFCl(CH₃). Its starting surface may be metastable. The surface after is in the lowest form that was found with the ligand on that atom, and not the path's own. In that form, 1 CH₃ lies under the surface, and no way there was calculated. So that state's energy isn't that of binding on top. In that form, a ligand is mainly bonded to a neighbouring In atom. In the search for that form, the learned potential met a form 2.40 eV below the given one, in which a ligand broke up or bonded to another atom than a metal's, and which DFT didn't calculate (DFT met a form 0.13 eV lower in which a ligand was no longer bonded to the reacting atom). Its own record lists a doubt.", "r²SCAN+rVV10": 0.03, "rev-vdW-DF2": -0.09, "RPBE": 0.01, "HSE06-D3(BJ)": -0.07, "ωB97M-V": 0.02}], "agreement": {"margin": 0.03, "all methods but RPBE": {"on_each_member's_sign": {"agree": 1, "disagree": 0, "too_close_to_tell": 1}, "on_each_pair's_order": {"agree": 1, "disagree": 0}}, "all methods": {"on_each_member's_sign": {"agree": 1, "disagree": 0, "too_close_to_tell": 1}, "on_each_pair's_order": {"agree": 1, "disagree": 0}}, "HSE06-D3(BJ) against r²SCAN+rVV10": {"on_each_member's_sign": {"agree": 1, "disagree": 0, "too_close_to_tell": 1}, "on_each_pair's_order": {"agree": 1, "disagree": 0}, "mean_difference": -0.095, "mean_absolute_difference_as_percent_of_the_mean_size": 54.3, "mean_absolute_difference_in_changes_between_members_as_percent_of_their_mean_size": 2.9}, "rev-vdW-DF2 against r²SCAN+rVV10": {"on_each_member's_sign": {"agree": 1, "disagree": 0, "too_close_to_tell": 1}, "on_each_pair's_order": {"agree": 1, "disagree": 0}, "mean_difference": -0.19, "mean_absolute_difference_as_percent_of_the_mean_size": 108.6, "mean_absolute_difference_in_changes_between_members_as_percent_of_their_mean_size": 40.0}, "ωB97M-V against r²SCAN+rVV10": {"on_each_member's_sign": {"agree": 1, "disagree": 0, "too_close_to_tell": 1}, "on_each_pair's_order": {"agree": 1, "disagree": 0}, "mean_difference": -0.02, "mean_absolute_difference_as_percent_of_the_mean_size": 11.4, "mean_absolute_difference_in_changes_between_members_as_percent_of_their_mean_size": 5.7}, "RPBE against r²SCAN+rVV10": {"on_each_member's_sign": {"agree": 1, "disagree": 0, "too_close_to_tell": 1}, "on_each_pair's_order": {"agree": 1, "disagree": 0}, "mean_difference": -0.09, "mean_absolute_difference_as_percent_of_the_mean_size": 51.4, "mean_absolute_difference_in_changes_between_members_as_percent_of_their_mean_size": 40.0}}}]}